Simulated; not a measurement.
{"formula": "Hg2As3Br", "space_group": "C2/c", "property": "refractive index and optical absorption", "method": {"name": "r²SCAN+rVV10 by independent particles, moved to HSE06's gap, without excitons, local fields, phonons or spin–orbit coupling", "program": "dft", "known_error": "In our tests on 54 crystals with direct gaps over 1.2 eV, it missed the refractive index measured below the gap by 3% on average, while Abbe numbers were about a quarter too high, and absorption near the edge was often only half the measured."}, "notes": ["If p, d or f levels of Hg form a band edge, spin–orbit coupling mixes them, which can shrink the spread between polarisations.", "The onsets share the error of HSE06's gap. In our tests on 150 semiconductors to which it gave 1 to 4 eV, HSE06 missed the measured gap by 0.3 eV on average, and was up to about 1 eV too narrow in ionic ones.", "Coordinates of k are in the reciprocal axes of the conventional cell.", "The remaining notes are on the crystal's structure and ground state.", "Without spin–orbit coupling, a narrow gap in r²SCAN+rVV10 of a compound of Sb, Te, Hg or Tl can be too wide as well as too narrow."], "caution": "Some of these results are doubtful; see the notes after them.", "structure": {"cell": {"a": 8.121, "b": 9.32, "c": 8.171, "beta": 99.25}, "sites": [["Hg", "8f", 0.2213, 0.1321, 0.1538], ["As", "4e", 0, 0.295, 0.25], ["As", "8f", 0.1292, 0.4387, 0.4855], ["Br", "4e", 0, 0.8653, 0.25]], "relaxed_in": "r²SCAN+rVV10", "starting_structure": "a calculated one from the Materials Project"}, "values": {"refractive_index_at_long_wavelengths": 3.35, "electronic_permittivity": 11.2, "refractive_index_at_589_nm": 4.45, "refractive_index_at_589_nm_by_polarisation": {"at 48° from a": 4.13, "along b": 4.34, "at 39° from c": 4.92}, "birefringence_at_long_wavelengths": 0.24, "birefringence_at_589_nm": 0.79, "abbe_number": null, "onset_of_direct_absorption_at_1_per_μm_eV": 1.85, "onset_above_band_gap_eV": 0.38, "onset_of_direct_absorption_at_10_per_μm_eV": 2.03, "direct_absorption_at_589_nm_per_μm": 18, "efficiency_of_an_ideal_solar_cell_0.5_μm_thick_by_direct_absorption_percent": 19.5}, "ground_state": {"method": "r²SCAN+rVV10", "program": "dft", "energy_above_hull_meV_per_atom": 0, "magnetic_order": "none"}, "notes_on_the_results": {"notes": ["Every transition is moved up by 0.39 eV, which makes the least direct gap 1.82 eV, as in HSE06. The band gap in HSE06 is 1.46 eV, and without phonons nothing is absorbed between the two.", "The transition across r²SCAN+rVV10's least direct gap, at a point near k = (0.57, 0, 0.34), is allowed: its Kane energy 2|p|²/m is 2.28 eV, as a mean over polarisations.", "Some polarisation reaches 1 per μm at 1.82 eV, and at 2.00 eV all of them do, a spread of 0.17 eV. The first polarisation lies at 27° from c and the last along b, 90° apart.", "Up to 9 eV, the mean ε₂, smoothed, has a peak of 16 at 3.3 eV.", "Light of 589 nm lies above the direct gap, so the index there is the real part of a complex one, which we haven't tested and which can change fast with the wavelength. The mean index rises by 0.1258 from 656 to 486 nm, for an Abbe number of 27.3, which doesn't count, since the crystal absorbs at or near those wavelengths.", "Sunlight (AM1.5G) offers 30.4 mA/cm² above the band gap of 1.46 eV, of which a film 500 nm thick on a mirror, with no reflection at its front, absorbs 18.4 by direct transitions. With only the radiative loss of a perfect absorber with that gap, a film's efficiency would be 19.5%. With so indirect a gap a real film also absorbs with a phonon's help, as silicon does, and could be far more efficient.", "The remaining notes are on the crystal's structure and ground state.", "Learned potentials relaxed some other structures of this formula and put them higher, and DFT didn't calculate them, so one may still be lower."]}, "run_times": {"this_property": ["HSE06 single point with band energies (12 atoms, 63 k-points, bands at 9 k-points): 54 s on 16 vCPUs (AMD EPYC).", "r²SCAN+rVV10 single point with independent-particle optics, 2 runs (12 atoms, 63 k-points): 41 s (1 k-point for the optics, 19 empty bands) and 23 min (56 empty bands) on 4 vCPUs (AMD EPYC).", "Together these used 1.8 vCPU-hours."]}}